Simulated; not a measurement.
{"formula": "ZnMnAs2O7", "space_group": "P2_1/c", "property": "magnetic ground state among collinear orders", "method": {"name": "r²SCAN+U (U = 1.7 eV on Mn)", "program": "dft", "known_error": "On oxides and halides with a U in our tests, it told rightly whether a magnet has a net moment or is an antiferromagnet in 158 of 184, missed measured ordered moments by 0.3 μB on average, and gave an order to 10 of 11 that really have none. Its competing phases and elements may have used any of our builds. Put on one zero, their energies agreed within 0.13 meV per atom in nine of ten, but about one magnetic run in fifty ended in another state."}, "notes": ["The moments are spins alone, and a site's is that within a sphere whose radius is about 0.4 of its atom's shortest bond.", "In our tests on oxides of divalent Mn or Ni, the gap in r²SCAN with a U was mostly too narrow, by up to 1.8 eV."], "caution": "Some of these results are doubtful; see the notes after them.", "values": {"magnetic_order": "antiferromagnetic", "kind_of_order_is_decided_in_this_method": true, "net_moment_μB_per_formula_unit": 0.0, "site_moments_μB": {"Mn": [4.21, -4.21]}, "list_of_orders": [{"order": "spins opposed in none of the Mn–Mn pairs at 3.56 Å, all at 5.17 Å and none at 5.41 Å", "energy_meV_per_magnetic_atom": -1.8}, {"order": "the ground state's order (spins opposed in none of the Mn–Mn pairs at 3.56 Å, none at 5.17 Å and all at 5.41 Å)", "energy_meV_per_magnetic_atom": -1.7}, {"order": "spins opposed in all of the Mn–Mn pairs at 3.56 Å, all at 5.17 Å and all at 5.41 Å", "energy_meV_per_magnetic_atom": -1.3}, {"order": "spins opposed in all of the Mn–Mn pairs at 3.56 Å, none at 5.17 Å and none at 5.41 Å", "energy_meV_per_magnetic_atom": -1.2}, {"order": "parallel spins", "energy_meV_per_magnetic_atom": 0}]}, "structure": {"cell": {"a": 7.29, "b": 8.653, "c": 9.575, "beta": 116.89}, "sites": [["Zn", "4e", 0.2419, 0.0594, 0.1233], ["Mn", "4e", 0.2579, 0.0555, 0.6247], ["As", "4e", 0.0225, 0.74, 0.7154], ["As", "4e", 0.4816, 0.7465, 0.04], ["O", "4e", 0.0065, 0.5804, 0.6106], ["O", "4e", 0.1485, 0.2464, 0.7122], ["O", "4e", 0.0334, 0.598, 0.1243], ["O", "4e", 0.247, 0.7025, 0.8831], ["O", "4e", 0.3562, 0.2536, 0.5404], ["O", "4e", 0.4645, 0.5898, 0.626], ["O", "4e", 0.4948, 0.087, 0.3528]], "relaxed_in": "r²SCAN+U (U = 1.7 eV on Mn)", "starting_structure": "a calculated one from the Materials Project"}, "ground_state": {"method": "r²SCAN+U", "program": "dft", "energy_above_hull_meV_per_atom": 11}, "notes_on_the_results": {"notes": ["By their coarse meshes of k-points, the list's energies can be several meV off.", "The crystal's relaxation moved far from the starting structure.", "Spins are parallel out to 5.17 Å, and opposed in all of the Mn–Mn pairs at 5.41 Å and in all at 5.85 Å. The spins form alternating (1 1 −2) layers, 2.1 Å apart.", "This is the lowest state found from 13 collinear starts. The list's distances and energies, per Mn, are from rougher runs with fewer k-points, on the structure relaxed from parallel spins. With the full k-points, and relaxed only where that promised a gain, this state lies 1.7 meV per Mn below parallel spins. Relaxing this order promised next to no gain, so its structure is the one to which the parallel start relaxed. The order that is lowest in the list has no final run to set against this one, so the pattern of the opposed spins is in doubt. The list leaves out further states, from −1.0 up."]}}